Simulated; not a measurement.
{"formula": "Ba3SrU2O9", "space_group": "C2", "property": "refractive index and optical absorption", "method": {"name": "r²SCAN+U by independent particles, moved to HSE06's gap, without excitons, local fields, phonons or spin–orbit coupling", "program": "dft", "known_error": "We have no test on magnets, and in our tests on 54 other crystals with direct gaps over 1.2 eV, it missed the refractive index measured below the gap by 3% on average."}, "notes": ["In a magnet one shift for all transitions is crude, and those within an ion's own shell, which colour many such crystals, are missing. With uranium, spin–orbit coupling could lower the edge by anything from almost nothing to about 1.2 eV, and no value from this spectrum is corrected for that. If p, d or f levels of uranium form a band edge, spin–orbit coupling mixes them, which can brighten a weak or forbidden transition, though not one that parity forbids, and can shrink the spread between polarisations. r²SCAN+U misplaces the f levels of uranium, so the transitions from or to them are unreliable.", "Spin–orbit coupling, which is left out, splits a partly filled f shell, and may change the gap and this spectrum markedly.", "The onsets share the error of HSE06's gap. We have no test on such magnets, and in our tests on four magnetic dioxides of actinides HSE06 missed the measured gap by 0.3 eV on average.", "The remaining notes are on the crystal's structure and ground state.", "The ground state's moments on uranium are the spins alone, without the orbital moments that spin–orbit coupling brings. The real moments on uranium, and their order, may be quite different, or they may vanish.", "In our tests on UO₂, CeO₂ and CeF₃, the gap in r²SCAN+U was about 1 to 3 eV too narrow (against the measured gaps in Chen and Kaltsoyannis, J. Phys. Chem. C 126, 11426, 2022; Lukens et al., Chemical Science, 2023; and Itoh et al., Journal of Luminescence, 2009).", "With spin–orbit coupling a gap in r²SCAN+U is usually too narrow, so it needn't be nearer the real one than the gap without.", "r²SCAN+U can choose the wrong magnetic order, or give one to a crystal that really has none."], "caution": "Some of these results are doubtful; see the notes after them.", "values": {"refractive_index_at_long_wavelengths": 1.97, "electronic_permittivity": 3.89, "refractive_index_at_589_nm": 2.01, "refractive_index_at_589_nm_by_polarisation": {"at 19° from c": 2.0, "at 18° from a": 2.01, "along b": 2.02}, "birefringence_at_long_wavelengths": 0.02, "birefringence_at_589_nm": 0.02, "abbe_number": 35, "onset_of_direct_absorption_at_1_per_μm_eV": 5.19, "onset_above_band_gap_eV": 1.32, "onset_of_direct_absorption_at_10_per_μm_eV": 5.47, "direct_absorption_at_589_nm_per_μm": 0, "efficiency_of_an_ideal_solar_cell_0.5_μm_thick_by_direct_absorption_percent": 0.0}, "structure": {"cell": {"a": 10.698, "b": 6.29, "c": 7.72, "beta": 90.43}, "sites": [["Ba", "2a", 0, 0, 0], ["Ba", "4c", 0.1605, 0.4847, 0.66], ["Sr", "2b", 0, 0.9778, 0.5], ["U", "4c", 0.1705, 0.4892, 0.1616], ["O", "2a", 0, 0.568, 0], ["O", "4c", 0.0668, 0.2617, 0.3013], ["O", "4c", 0.131, 0.717, 0.3501], ["O", "4c", 0.1638, 0.9018, 0.7151], ["O", "4c", 0.2168, 0.2432, 0.9675]], "relaxed_in": "r²SCAN+U (U = 1 eV on uranium)", "starting_structure": "a guess, made by putting other elements into another crystal's structure, and relaxing or resizing it with learned potentials"}, "ground_state": {"method": "r²SCAN+U", "program": "dft", "energy_above_hull_meV_per_atom": 0, "magnetic_order": "antiferromagnetic"}, "notes_on_the_results": {"notes": ["Every transition is moved up by 1.24 eV, which makes the least direct gap 3.90 eV, as in HSE06. The band gap in HSE06 is 3.88 eV, and without phonons nothing is absorbed between the two.", "The transition across r²SCAN+U's least direct gap, at Γ, is forbidden or nearly so: its Kane energy 2|p|²/m is under 0.01 eV. No transition at that point up to 3.0 eV higher has a mean Kane energy of 1 eV.", "Direct absorption that is under 1 per μm, but can still matter in a thick piece, begins at the least direct gap of 3.90 eV.", "Some polarisation reaches 1 per μm at 4.00 eV, but from 4.06 to 5.12 eV none does, and only at 5.24 eV do they all. The first polarisation lies along b and the last along a, 90° apart. In between, the strongest absorption falls back to 0.00 per μm, at 4.87 eV.", "Up to 11 eV, the mean ε₂, smoothed by 0.1 eV, has peaks of 3.2 at 6.0 eV and 6.7 at 8.5 eV.", "A weaker band lies below the main absorption, and the onset at 1 per μm may be either's.", "The remaining notes are on the crystal's structure and ground state.", "The crystal's relaxation began in space group P1 with 15 atoms in the primitive cell, and ended within 0.03 Å of the higher symmetry of space group C2.", "One compound that might be among its lowest competing phases, Ba₁₇U₁₁O₄₂ (from the Materials Project, space group P-1, with 70 atoms in its primitive cell), went uncalculated, so the energy above the hull may be too low."]}, "run_times": {"this_property": ["HSE06 single point with band energies, 2 runs (15 atoms, 48 k-points, bands at 4 k-points, spin-polarised): 7.2 to 15 min each on 16 vCPUs (Intel Xeon).", "PBEsol+U single point, 2 runs (15 atoms, 12 k-points, spin-polarised): 25 to 40 s each on 4 vCPUs (Intel Xeon).", "PBEsol+U search for the lowest filling of the orbitals (15 atoms, 12 k-points, spin-polarised, light settings): 23 s on 4 vCPUs (Intel Xeon).", "r²SCAN+U single point with independent-particle optics, 2 runs (15 atoms, 144 k-points, spin-polarised): 60 s (1 k-point for the optics, 70 empty bands) and 29 min (97 empty bands, k·p interpolation between the k-points) on 16 vCPUs.", "Together these used 14 vCPU-hours."]}}